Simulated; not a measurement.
{"film": "amorphous InGaZnO₄ of low density (5.24 g/cm³)", "defect": "one added H", "method": "Plane-wave PAW DFT in VASP 6.6.1, with the potentials In_d, Ga_d_GW, Zn, O and H, at 450 eV, in a periodic amorphous cell of about 72 metal atoms, made self-consistent at the one k-point (¼, ¼, ¼). Each run begins with a rough one in PBEsol, which in a charged cell gives a BRMIX warning, as it starts from neutral atoms. Every run is a single point at a structure that r²SCAN relaxed in our DFT code, in a cell that a learned potential had quenched. A defect's structure is a minimum from a search about one site. It needn't be the lowest there, nor its charge the stable one. The cell has one defect for about 100 O, and a uniform background cancels any charge. Its O are matched to the perfect film's by the least movement, which also names any vacant site, and a distance from the defect is from the nearest of that site and its H. r²SCAN and LAK are meta-GGAs, and HSE06 is a screened hybrid. A quadrupole coupling, as NMR sees it, is C_Q = eQV_zz/h, where V_zz is the largest principal value in size of the electric field gradient at the nucleus, with the atoms at rest and no spin. η is that tensor's asymmetry, from 0 to 1, and near 1 the sign of C_Q means little. Q is 2.85783 for ²H, −25.58 for ¹⁷O, 772 for ¹¹⁵In, 107 for ⁷¹Ga and 122 for ⁶⁷Zn, in mb (Pyykkö, Mol. Phys. 116, 1328, 2018), the last good to 8%. The cores are frozen, so their polarisation is left out. The atoms described are any H, any hydroxyl's O, the nearest metal to any H on metal and, where electrons are trapped, the nearby metal or pair of metals whose spheres gain most s electrons in r²SCAN. Beside an H, those must also match the metals that hold the electrons in our DFT code. If that leaves no O or no metal, the most changed one is added, which is that within 4 Å whose 1s level the defect moves most, up or down. In, Ga and Zn count as bonded to O within 2.65, 2.35 and 2.5 Å, and to H within 2.45, 2.2 and 2.25, and H to O within 1.3.", "film's_making": "The film is modelled by 8 cubic, periodic and stoichiometric cells of 168 atoms, with no surface and no hydrogen of their own. A learned potential cooled each from a melt, at 10 K/ps from 1,900 to 700 K, in a swollen box that it then released, which left it less dense, with wider voids. r²SCAN relaxed the cells to zero pressure, though a cube keeps a shear stress of about 1 GPa, and aged them: it put a vacancy (neutral, and +2) or a proton at each O, or a hydride beside each metal atom, relaxed, undid that and relaxed again, and kept any form that was over 0.04 eV lower with no O–O or metal–metal bond. A wider search can still find lower ones. A sputtered or ALD film isn't made so, and its structure may differ.", "known_errors": "Against PySCF's r²SCAN with all electrons in 11 small molecules, the gradients at In, Ga and Zn were on average 10 to 12% too small with the usual potentials, and 2 to 4% with semicore ones, which free the next s and p shells. With either they were about 4% too small at O, and 3% too large at H. In four cells of amorphous InGaZnO₄, semicore potentials raised In's by 10%, Ga's by 9% and Zn's by 4%. No value here is corrected for that. In five defects' cells with the usual potentials, a cutoff of 600 eV or four k-points moved an element's in r²SCAN by under 1% on average. No larger cell was tried, and no second code has repeated a film.", "lab_check": "Against seven measured couplings of Zn, Ga and O in crystalline oxides and hydroxides, r²SCAN's median miss was 20%, which misses our bar of 15%, LAK's 20% and HSE06's 18%. r²SCAN's were 20 to 26% too small at three Ga, 43% at the one Zn, and up to 17% too large at three O. With semicore potentials, which we tried afterwards, its median miss was 18%. We found none at In or H, or in a film.", "series": "Quadrupole couplings: added H atoms in amorphous InGaZnO₄ of low density (5.24 g/cm³)", "cell": {"name": "cell 4, site 93", "atoms_with_no_defect": "In24 Ga24 Zn24 O96", "side_Å": 13.5, "film's_density_g/cm³": 5.24}, "charge": "+1", "hydrogen_is": "a hydroxyl", "atoms_within_4_Å_of_the_defect_or_described_below,_by_their_numbers_in_this_cell,_xyz_in_Å": "H 168: 0.00 0.00 0.00; O 116: -0.52 -0.71 -0.42; O 151: 0.04 1.69 1.32; Ga 26: 0.26 -1.07 -2.10; Zn 68: -2.38 -0.04 -0.86; O 93: 0.83 0.69 -2.42; Ga 37: -1.59 1.16 1.85; O 153: -1.69 -0.60 2.44; O 155: -2.71 1.52 0.34; O 117: 1.65 -2.19 -1.74; Ga 27: -2.13 -2.15 1.59; O 125: -2.11 0.36 -2.72; O 75: -3.05 -1.67 0.06; Zn 71: 1.33 1.78 2.70; In 19: 1.17 3.47 -0.06; Ga 38: 2.59 1.30 -2.35; O 79: -0.80 -3.39 1.49; Zn 48: -0.78 1.56 -3.39; O 73: -0.73 -1.98 -3.40", "nuclei": [{"nucleus": "²H of atom 168", "is": "a hydroxyl's H", "neighbours_(and_how_many_O_each_metal_has)": "nearest O at 0.973 and 2.14 Å; its O has Ga at 1.89 Å (4 O), Zn at 2.02 Å (4 O)", "C_Q_MHz": {"r²SCAN": 0.274, "LAK": 0.274, "HSE06": 0.276}, "η": {"r²SCAN": 0.07, "LAK": 0.07, "HSE06": 0.06}}, {"nucleus": "¹⁷O of atom 116", "is": "a hydroxyl's O", "neighbours_(and_how_many_O_each_metal_has)": "Ga at 1.89 Å (4 O), Zn at 2.02 Å (4 O); H at 0.973 Å", "from_the_defect_Å": 0.97, "in_the_perfect_film": "Ga at 1.83 Å (4 O), Ga at 1.83 Å (4 O), Zn at 2.03 Å (4 O)", "moved_from_there_Å": 0.14, "in_the_perfect_film_in_r²SCAN": {"C_Q_MHz": -4.06, "η": 0.93}, "C_Q_MHz": {"r²SCAN": -6.72, "LAK": -6.89, "HSE06": -6.74}, "η": {"r²SCAN": 0.69, "LAK": 0.61, "HSE06": 0.7}}, {"nucleus": "⁷¹Ga of atom 26", "is": "the most changed metal within 4 Å", "neighbours": "O at 1.82, 1.87, 1.88 and 1.89 Å; nearest metal Zn at 3.10 Å", "from_the_defect_Å": 2.37, "in_the_perfect_film": "O at 1.83, 1.83, 1.88 and 1.89 Å; nearest metal Zn at 3.11 Å", "moved_from_there_Å": 0.03, "in_the_perfect_film_in_r²SCAN": {"C_Q_MHz": -8.3, "η": 0.47}, "C_Q_MHz": {"r²SCAN": 11.6, "LAK": 11.6, "HSE06": 12.1}, "η": {"r²SCAN": 0.73, "LAK": 0.72, "HSE06": 0.7}}], "other_atoms_within_4_Å": {"columns": "the atom (and its neighbours), its distance from the defect in Å, C_Q in MHz in the perfect film in r²SCAN, the same here in r²SCAN, LAK and HSE06, and η here in r²SCAN", "rows": ["O 151 (InGaZn) 2.14 5.12 4.33 4.01 4.47 0.86", "Zn 68 (4 O) 2.53 21.3 -17.1 17.5 -17.9 0.98", "O 93 (Ga2Zn) 2.65 6.23 5.86 5.44 6.03 0.34", "Ga 37 (4 O) 2.70 -26.4 -26.7 -26.7 -28.2 0.72", "O 153 (InGa2) 3.03 3.79 -3.48 -3.25 -3.58 0.95", "O 155 (InGaZn2) 3.12 1.52 1.62 1.51 -1.67 0.90", "O 117 (GaZn2) 3.25 5.08 5.07 4.57 5.26 0.13", "Ga 27 (4 O) 3.41 14.6 15.2 15.2 15.7 0.76", "O 125 (GaZn2) 3.46 5.06 5.02 4.75 5.10 0.10", "O 75 (Ga2Zn) 3.48 4.43 5.66 5.25 5.85 0.33", "Zn 71 (4 O) 3.49 -28.9 -27.3 -27.3 -29.2 0.36", "In 19 (5 O) 3.66 -372 -381 -377 -407 0.62", "Ga 38 (4 O) 3.73 8.2 7.1 7.1 7.3 0.46", "O 79 (InGaZn) 3.79 6.24 5.74 5.31 5.97 0.65", "Zn 48 (4 O) 3.81 34.6 33.9 34.6 34.2 0.60", "O 73 (InGa2) 4.00 5.36 5.33 4.85 5.61 0.45"]}, "run_times": ["r²SCAN ground state, with core levels and field gradients, in VASP, 2 runs (168 to 169 atoms): 632 to 655 s each on 16 vCPUs (AMD EPYC, Intel Xeon).", "LAK ground state, with core levels and field gradients, in VASP (169 atoms): 974 s on 16 vCPUs (AMD EPYC).", "HSE06 ground state, with core levels and field gradients, in VASP (169 atoms): 3,115 s on 16 vCPUs (AMD EPYC)."]}